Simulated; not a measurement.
{"formula": "Zn2Sn2AsP3", "space_group": "C2", "property": "surface energy and band edges", "of": {"face": "(2 0 -1)", "termination": "half a plane of As, with Sn at 0.65 Å beneath it as cut"}, "method": {"name": "r²SCAN on a slab, with HSE06 for the band edges that are marked so", "program": "dft", "known_error": "In our tests on ten faces, ionisation energies were on average 0.4 eV off in HSE06 and 0.8 in r²SCAN, and up to 1.1 and 1.7 too low (MgO), and seven faces' affinities 0.3 and 0.4 eV off on average, and up to 0.9 and 1.2; the surface energy is untested."}, "notes": ["The band edges are the crystal's own, and leave out the face's states in the gap.", "The cut leaves half of one plane on each side, and a face that ends in a whole plane can have very different values.", "The cut breaks 5.5 Sn–P (2.53 Å), 2.7 Sn–As (2.60 Å) and 2.7 Zn–As (2.47 Å) bonds per nm², for the two new faces together.", "The slab is bare and stoichiometric. A learned potential (PET-OMat) chose its cut and starting positions, from which r²SCAN relaxed it, with its middle held. A reconstruction may have been missed.", "The values leave out spin–orbit coupling."], "caution": "Some of these results are doubtful; see the notes after them.", "structure": {"cell": {"a": 12.781, "b": 5.695, "c": 5.71, "beta": 116.55}, "sites": [["Zn", "4c", 0.1293, 0, 0.8695], ["Sn", "4c", 0.1256, 0.512, 0.379], ["As", "2a", 0, 0.229, 0], ["P", "2b", 0, 0.7797, 0.5], ["P", "4c", 0.2501, 0.2582, 0.7693]], "relaxed_in": "r²SCAN", "starting_structure": "a calculated one from the Open Quantum Materials Database", "slab": {"atoms": 64, "thickness_A": 20.4, "surface_cell": {"a": 5.69, "b": 12.78, "gamma": 90.0}}}, "values": {"surface_energy_J_per_m2": 0.94, "ionisation_energy_eV": 4.84, "electron_affinity_eV": 3.85, "ionisation_energy_hse06_eV": 5.04, "electron_affinity_hse06_eV": 3.64, "gap_at_face_eV": 0.78, "empty_surface_states_below_conduction_bottom_eV": 0.22, "tensile_surface_stress_averaged_over_directions_N_per_m": 1.7, "outer_atoms_move_out_from_slab_middle_A": {"As": -0.11}}, "ground_state": {"method": "r²SCAN", "program": "dft", "energy_above_hull_meV_per_atom": 3, "magnetic_order": "none"}, "notes_on_the_results": {"notes": ["Relaxing forms new As–P bonds of 2.34 Å.", "It moves As atoms by up to 1.6 Å, so the values are of a face that has rearranged, and may no longer end as it was cut.", "Another cut of this face gives 0.93 J/m², as the mean of its two sides.", "Another cut of this face, which the learned potential puts about as low or lower, wasn't calculated to the end or failed a check.", "The remaining notes are on the crystal's structure and ground state.", "At its size, the gap in r²SCAN is typically 20 to 40% too narrow, by our tests, and can be under half the real one."]}, "run_times": {"this_property": ["The learned potential PET-OMat, first guess at the structure, which DFT may not use (8 atoms): 9 s on 4 vCPUs (Intel Xeon).", "The learned potential PET-OMat, screening and relaxations of candidate slabs, 4 runs (at most 128 atoms): from 48 s (1 face) to 3.5 min (15 faces) on 16 vCPUs (Intel Xeon), summing to 6.0 min.", "r²SCAN single point, 32 runs: from 14 s (16 atoms, 105 k-points) to 6.4 min (64 atoms, 48 k-points, cell with vacuum) on 16 vCPUs (AMD EPYC), summing to 49 min.", "r²SCAN single point, 3 runs: from 13 s (8 atoms, 175 k-points) to 54 s (16 atoms, 90 k-points) on 4 vCPUs (AMD EPYC), summing to 87 s.", "r²SCAN relaxation in a fixed cell, 12 runs (cell with vacuum): from 53 s (48 atoms, 8 k-points, 5 steps) to 5.2 min (64 atoms, 24 k-points, 7 steps) on 16 vCPUs (AMD EPYC), summing to 27 min.", "HSE06 single point with band energies (8 atoms, 75 k-points, bands at 3 k-points): 26 s on 16 vCPUs (Intel Xeon).", "r²SCAN single point with band energies, 2 runs (8 atoms, bands at 1 k-point): 11 s (75 k-points) and 14 s (5×5×5 k-mesh) on 4 vCPUs (AMD EPYC).", "r²SCAN single point with band energies, 3 runs (64 atoms, 15 k-points, cell with vacuum): from 1.9 min (bands at 18 k-points) to 2.8 min (bands at 22 k-points) on 16 vCPUs (AMD EPYC), summing to 6.9 min.", "HSE06 single point, 5 runs (48 atoms, 6 k-points, cell with vacuum): 39 min to 2.4 h each on 16 vCPUs (AMD EPYC), summing to 7.0 h.", "Together these used 136 vCPU-hours.", "These runs were for 7 cuts of its faces together."]}}